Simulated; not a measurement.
{"formula": "Be", "space_group": "P6_3/mmc", "property": "a first look at the mean thermal expansion and, from orthorhombic up, each axis's", "method": {"name": "quasi-harmonic phonons in a learned potential, starting from the crystal as relaxed in r²SCAN", "program": "the learned potential PET-OMat", "settings": {"potential": "PET-OMat"}, "run_in": "PET-OMat", "by_quantity": ["Grüneisen parameter: PET-OMat, quasi-harmonic to first order, on a structure that the potential relaxed and DFT didn't, at 300 K", "heat capacity: PET-OMat, quasi-harmonic to first order, at constant pressure, on a structure that the potential relaxed and DFT didn't, at 300 K", "linear thermal expansion: PET-OMat, quasi-harmonic to first order, on a structure that the potential relaxed and DFT didn't, at 300 K; a mean over directions"], "in_general": "The potential, not DFT, relaxes the crystal, whose phonons are calculated with it pulled and pushed. Grüneisen's relation gives the expansion, at the volume of 0 K. A potential's phonons can change erratically with strain. Which axis expands most is often wrong. The potential gives the forces and stresses. Our own scripts relax the crystal and take its compliance and force constants by finite differences, phonopy interpolates those, and the scripts sum over the modes.", "caveats": ["This first-order formula was chosen here over the full quasi-harmonic one because it matched measured expansions better, and this crystal may have been among those compared."]}, "caution": "Some of these results are doubtful; see the notes after them.", "structure": {"cell": {"a": 2.261, "c": 3.571}, "sites": [["Be", "2c", "1/3", "2/3", 0.25]], "relaxed_in": "r²SCAN", "starting_structure": "a measured one from the Crystallography Open Database"}, "values": {"mean_linear_thermal_expansion_at_300_K_by_a_learned_potential_in_10⁻⁶/K": 35.1, "mean_linear_thermal_expansion_from_300_to_1000_K_by_a_learned_potential_in_10⁻⁶/K": null, "mean_Grüneisen_parameter_at_300_K_by_a_learned_potential": 1.96, "thermal_pressure_coefficient_at_300_K_by_a_learned_potential_in_MPa/K": 6.62, "Reuss_bulk_modulus_at_300_K_by_a_learned_potential_in_GPa": null, "heat_capacity_at_constant_pressure_at_300_K_by_a_learned_potential_in_J/(K·mol_of_atoms)": 17.6, "thermal_expansion_along_a_at_300_K_by_a_learned_potential_in_10⁻⁶/K": 42.8, "thermal_expansion_along_b_at_300_K_by_a_learned_potential_in_10⁻⁶/K": 42.8, "thermal_expansion_along_c_at_300_K_by_a_learned_potential_in_10⁻⁶/K": 19.6}, "notes_on_the_results": {"notes": ["Thermal expansion, quasi-harmonic to first order, in the learned potential PET-OMat, which learned PBE. The potential itself relaxed the crystal, to 7.84 Å³ per atom, and every value here is for that structure, which DFT didn't relax. The phonons are on a dense mesh, with the crystal pulled and pushed a little. The axes are those of its cell in P6_3/mmc, with a = 2.26 and c = 3.56 Å. The values along them are very unsure: the length of our pulls alone can part two equivalent directions by 10 × 10⁻⁶/K, as it did when hcp Zr was treated as orthorhombic. It leaves out electrons, spins, defects, melting and other changes of phase, and any anharmonicity beyond the modes' shift with strain.", "At 300 K the mean linear coefficient is 35.1 × 10⁻⁶/K: 42.8 across c and 19.6 along c. The mean coefficient is 4.8 at 100 K, 22.8 at 200 K, 41.7 at 400 K and 45.3 at 500 K. By 700 K its length along an axis has changed by over 1.7%, beyond which this first-order theory isn't trusted. At face value, and if the crystal stays solid, it gives an average of 46.7 from 300 to 1000 K, which isn't counted as a result. The modes and the stiffness are kept as at 0 K, so a real crystal's coefficient usually rises further when hot.", "At 300 K the coefficient is the mean Grüneisen parameter, 1.96, times the heat capacity, 3.38 J/(K cm³), over three times the bulk modulus, 62.9 GPa by Reuss's bound, all at the volume that zero-point motion gives at 0 K. The first two multiply to the thermal pressure coefficient, by which the pressure rises at fixed volume: 6.62 MPa/K.", "The lowest third of the modes, at 341 cm⁻¹ on average, have a Grüneisen parameter of 1.91, and add 13.8 × 10⁻⁶/K to the mean coefficient. For the middle third (471 cm⁻¹) those are 1.96 and 11.8, and for the highest (595 cm⁻¹) 2.01 and 9.6.", "If the cell were held, the thermal pressure would grow by 7.00 across c and 5.35 along c, in MPa/K. The compliances that turn that into strain, at the volume of 0 K, are S₁₁ + S₁₂ = 6.16, S₁₃ = −0.06 and S₃₃ = 3.83 per TPa.", "Zero-point motion changes the static crystal's volume by +3.72%, and warming to 300 K by a further +1.34%. The bulk modulus, 122.3 GPa in the static crystal, changes far more steeply with that than a crystal's usually does. So the 37.8 GPa that it comes to when warm isn't counted as a result, and the coefficients, which are divided by it, are less sure. The heat capacity at 300 K is 16.6 J/(K·mol of atoms) at constant volume, and 17.6 at constant pressure."], "on_the_method": {"caveats": ["The phonons are on a dense mesh, with the crystal pulled and pushed a little. The axes are those of its cell in P6_3/mmc, with a = 2.26 and c = 3.56 Å. The values along them are very unsure: the length of our pulls alone can part two equivalent directions by 10 × 10⁻⁶/K, as it did when hcp Zr was treated as orthorhombic. It leaves out electrons, spins, defects, melting and other changes of phase, and any anharmonicity beyond the modes' shift with strain."]}}, "run_times": {"this_calculation": ["The learned potential PET-OMat, relaxation (2 atoms): 9 s on 4 vCPUs (Intel Xeon).", "The learned potential PET-OMat, relaxation, and quasi-harmonic phonons in supercells (2-atom unit cell): 21 s on 4 vCPUs (Intel Xeon).", "Together these used 2.0 vCPU-minutes."]}}